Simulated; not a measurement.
{"formula": "C9H7NO4Zn", "space_group": "C2/c", "property": "lattice thermal conductivity", "of": {"temperature_K": 300}, "method": {"name": "the phonons' Boltzmann equation with three-phonon, four-phonon and isotope scattering, and wave-like tunnelling between branches, on forces from r²SCAN+rVV10", "program": "The DFT code, phono3py 4.13 and FourPhonon 1.3, with our own scripts for the force constants", "known_error": "In our tests near 300 K, some in PBEsol, crystals that were too anharmonic for this method or had imaginary modes came out at 0.3 to 4 times the measured value."}, "notes": ["An element's sites are numbered in the order in which the structure lists them.", "Wavevectors q are in the reciprocal axes of the conventional cell. After ≡ comes the shortest equivalent one.", "The remaining notes are on the crystal's structure and ground state.", "The gap in r²SCAN+rVV10 is typically 20 to 30% too narrow, by our tests."], "caution": "Some of these results are doubtful; see the notes after them.", "values": {"conductivity_W_per_m_K": null}, "structure": {"cell": {"a": 8.498, "b": 13.953, "c": 7.169, "beta": 112.53}, "sites": [["N", "4e", 0, 0.2316, 0.25], ["H", "4e", 0, 0.5061, 0.25], ["H", "8f", 0.1311, 0.2361, 0.8008], ["H", "8f", 0.1512, 0.3185, 0.6243], ["H", "8f", 0.2265, 0.165, 0.118], ["Zn", "4e", 0, 0.0846, 0.25], ["C", "4e", 0, 0.4284, 0.25], ["C", "8f", 0.1385, 0.2787, 0.2503], ["C", "8f", 0.1448, 0.3789, 0.2606], ["C", "8f", 0.1943, 0.0663, 0.7025], ["C", "8f", 0.2208, 0.2805, 0.7653], ["O", "8f", 0.0584, 0.097, 0.5719], ["O", "8f", 0.2093, 0.01, 0.304]], "relaxed_in": "r²SCAN+rVV10", "starting_structure": "a measured one from the Crystallography Open Database"}, "ground_state": {"method": "r²SCAN+rVV10", "program": "dft", "energy_above_hull_meV_per_atom": 161, "magnetic_order": "none"}, "notes_on_the_results": {"notes": ["The conductivity isn't settled, since the calculation gives its phonons a mean width of 31.7% of their frequencies, counting none as over 100%, which is too wide for the method, whose limit is 8%. That width may be the method's error, since the crystal has stiff bonds, with phonons up to 3182 cm⁻¹, and where such bonds swing, as in a molecular ion, this method can overstate four-phonon scattering. Without four-phonon scattering, whose calculated rates are unsure once they are so high, the mean width would be 2.3%. The fitted force constants give no imaginary phonon.", "The solution itself came to 2.26 W/(m K), as a mean over directions. That and the figures below may be far off, and count as no values. In our tests, crystals that were too anharmonic mostly came out at 0.4 to 0.9 times their measured conductivities, but CuI at 4 times. The force constants were fitted to the forces in 70 randomly displaced supercells, with Born charges found by perturbation theory with r²SCAN.", "By direction, the solution came to 2.25 W/(m K) along a, 2.53 along b and 1.78 along c, and its principal values are 1.75, 2.50 and 2.53. The lowest lies 13° from c.", "The heat capacity is 1.94 MJ/(m³ K). In displacements as large as classical thermal motion's, the cubic forces are 12% of the harmonic ones. The strongest bonds set that figure, which says little of a loosely held atom. Over all the modes, most of which carry little heat, the phonons' widths are on average 31.7% of their frequencies, and would be 2.3% without four-phonon scattering. Four-phonon collisions make 35% of the scattering of those that carry the heat.", "Half of the heat is carried by phonons below 52 cm⁻¹, and nine tenths below 101, in a spectrum that reaches 3182 and whose widest gap runs from 1651 to 3043. Half is carried by free paths of over 14 nm, in modes that hold 0.72% of the heat capacity. Half is carried by phonons that are faster than 2.7 km/s, and half by those that live longer than 3.6 ps. These medians follow whichever modes still carry the heat, so more scattering can raise them.", "By frequency, in steps of 20 cm⁻¹ from zero, the shares of the heat are 9, 25, 23, 19, 13 and 7%, with 4% above 120. By branch, counted from the lowest at each wavevector, the first 6 carry 34, 22, 21, 4, 8 and 6%, and the other 126 together 5%.", "These are the 8 modes with the largest shares of the heat on this mesh of 90 wavevectors, each with its number of equivalent wavevectors, its frequency, speed and lifetime, and their joint share: branch 3 at q = (0, 1/3, 1/5), ×4, 65 cm⁻¹, 6.1 km/s, 2.9 ps, 5.8%; branch 1 at q = (0, 0, 1/5), ×2, 18 cm⁻¹, 2.5 km/s, 26 ps, 5.3%; branch 1 at q = (0, 1/3, 1/5), ×4, 34 cm⁻¹, 2.7 km/s, 13 ps, 5.3%; branch 2 at q = (1/3, 0, −1/5), ×2, 52 cm⁻¹, 4.2 km/s, 6.3 ps, 4.8%; branch 3 at q = (0, 1/3, 0), ×2, 60 cm⁻¹, 7.2 km/s, 3.6 ps, 4.4%; branch 3 at q = (0, 0, 1/5), ×2, 42 cm⁻¹, 3.9 km/s, 7.6 ps, 3.8%; branch 2 at q = (0, 0, 1/5), ×2, 22 cm⁻¹, 2.4 km/s, 20 ps, 3.8%; branch 1 at q = (1/3, 0, −1/5), ×2, 32 cm⁻¹, 3.3 km/s, 7.0 ps, 3.3%. The modes nearest Γ also stand for the longer waves that the mesh misses, so their shares, and those of the lowest frequencies, depend on the mesh. The four-phonon rates are sampled at random, so the lifetime and share of a mode that is scattered mostly that way can be far off.", "It would be 51% higher without four-phonon scattering, the same with one isotope of each element, and the same by relaxation times. Tunnelling between modes gives 45% of it, or 1.0 W/(m K), which is left out of the shares of the heat above. Our own correction for the longest sound waves, which phono3py's mesh samples poorly, gives 12% of the conductivity. In grains of 100 nm, whose walls scatter every phonon, it is 2.03 W/(m K), or 90% as much. That includes 1.0 W/(m K) of tunnelling, which was calculated again with the walls' scattering added to the modes' widths. Of the heat in those grains, tunnelling aside, half is carried below 57 cm⁻¹ and nine tenths below 105, and the lowest three branches carry 74%. With tunnelling, the conductivity within such a grain is 2.06 W/(m K) along a, 2.28 along b and 1.60 along c. Tunnelling isn't calculated again for the mean values without four-phonon scattering and with one isotope of each element, but is held at 1.0 W/(m K).", "By the fitted force constants, the lowest optical mode at Γ is 66 cm⁻¹, moving the atoms mostly along a, with 38% of its kinetic energy on C (11% on C5), 29% on Zn and 24% on O (16% on O2); and the lowest mode of the waves that double the cell, at the zone-boundary point q = (1, 0, 0) ≡ (0, 1, 0), is 32 cm⁻¹, with 39% of its kinetic energy on O (21% on O2 and 18% on O1), 32% on C (13% on C4) and 26% on Zn. Under 40 cm⁻¹ the fit can be off by tens of cm⁻¹, and can hide a weak instability. A mode can be low because its atoms are heavy, so these shares needn't show which atom is held most loosely.", "At 300 K its phonons are strongly damped. Heat then also shifts their frequencies, which is left out, and can change the value by a third or more. The widths and the four-phonon share may be too high, and the conductivity too low, since the crystal has stiff bonds, with phonons up to 3182 cm⁻¹, and where such bonds swing, as in a molecular ion, this method can overstate four-phonon scattering. Hydrogen's zero-point motion is large, and its effect on the force constants is left out. In our test, r²SCAN gave LiH 1.5 times its measured conductivity, and NaH 3 times a pressed pellet's.", "A separate calculation of its harmonic spectrum, by frozen waves, found no imaginary mode at its own wavevectors."]}, "run_times": {"this_property": ["Drawing of randomly displaced supercells: 10 s on 4 vCPUs (AMD EPYC).", "r²SCAN+rVV10 single point, 74 runs: from 5 s (132 atoms, 4 k-points) to 60 s (220 atoms, 4 k-points) on 16 vCPUs, summing to 17 min.", "r²SCAN DFPT permittivity and Born charges with their ground state (44 atoms, 24 k-points, further k-points of its own for the field's response): 26 s on 16 vCPUs (Intel Xeon).", "phono3py and FourPhonon, phonon Boltzmann transport with three-phonon scattering and randomly sampled four-phonon processes, after a fit of force constants to given forces (44 atoms, 90 three-phonon q-points): 21 min on 16 vCPUs (AMD EPYC).", "Together these used 10 vCPU-hours."]}}